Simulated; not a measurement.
{"formula": "Dy3NiAlS7", "space_group": "P6_3", "property": "lattice thermal conductivity", "of": {"temperature_K": 300}, "method": {"name": "the phonons' Boltzmann equation with three-phonon, four-phonon and isotope scattering but none by spins, and wave-like tunnelling between branches, on forces from r²SCAN", "program": "Our DFT code, phono3py 4.13 and FourPhonon 1.3, with our own scripts for the force constants", "known_error": "In our test of r²SCAN near 300 K on 44 crystals that are bonded in three dimensions, it lay typically 13% above single crystals' measured values and 50% above polycrystals', and one in ten was off by a factor of 2. None of those was a metal or a magnet, or held hydrogen."}, "notes": ["The crystal is taken as perfectly ordered, and any mixing of its elements on one kind of site, as in a solid solution, would usually lower the conductivity, and greatly if their masses differ widely.", "The conductivity is a mean over directions, for the perfect lattice as it is at 0 K, whether or not that survives to this temperature.", "The force constants were fitted to the forces in 58 randomly displaced supercells, with Born charges found by perturbation theory in our DFT code with PBEsol+U, on the crystal as relaxed in that, with a U of 6.2 eV on Ni.", "The forces are those of the antiferromagnetic state that was calculated, at 0 K. Heat that the spins carry is left out, and so is their scattering of phonons. That scattering would lower the lattice's part, above all where the spins are disordered. In our test at 300 K, MnF₂, MnO and MnTe, and NiO and Fe₂O₃ with a U, came out at 0.7 to 1.4 times their measured conductivities, but Cr₂O₃ at 3.4 times.", "The strongest bonds set the cubic forces' share, which says little of a loosely held atom.", "The carriers' medians are weighted by the heat that each mode carries, and that of the free path needn't be the product of the other two. These medians follow whichever modes still carry the heat, so more scattering can raise them.", "Branches are counted from the lowest at each wavevector.", "The phonons' mesh has 225 wavevectors, and a listed mode's share of the heat is that of all its equivalent wavevectors together. The modes nearest Γ also stand for the longer waves that the mesh misses, so their shares, and those of the lowest frequencies, depend on the mesh.", "Tunnelling between branches is in the conductivity, and is left out of the shares of the heat and of the medians.", "The 4f levels of Dy, which scatter phonons and hold heat in a real crystal, are left out.", "An element's sites are numbered in the order in which the structure lists them.", "The heat capacity and the diffusivity too are the vibrations' alone.", "Wavevectors q are in the reciprocal axes of the conventional cell.", "Our tests of these vibrations against measurement had no crystal with a partly filled 4f shell in the core.", "The remaining notes are on the crystal's structure and ground state.", "Dy is calculated as trivalent, with its 4f electrons held in the core, so their moment and levels are left out. Its PAW file is pslibrary's, regenerated with an added f projector that was set by agreement with VASP.", "r²SCAN can choose the wrong magnetic order, or give one to a crystal that really has none."], "caution": "The crystal's structure or ground state is in some doubt; see the notes after the results.", "structure": {"cell": {"a": 9.545, "c": 6.142}, "sites": [["Dy", "6c", 0.156, 0.3768, 0], ["Ni", "2a", 0, 0, 0.3336], ["Al", "2b", "1/3", "2/3", 0.4254], ["S", "2b", "1/3", "2/3", 0.788], ["S", "6c", 0.0897, 0.5679, 0.2713], ["S", "6c", 0.101, 0.2322, 0.594]], "relaxed_in": "r²SCAN", "starting_structure": "a calculated one from the Materials Project"}, "values": {"conductivity_W_per_m_K": 1.8, "conductivity_by_axis_W_per_m_K": {"a": 1.4, "b": 1.4, "c": 2.5}, "isotopically_pure_conductivity_W_per_m_K": 1.8, "conductivity_in_100_nm_grains_W_per_m_K": 1.3, "conductivity_by_axis_within_one_100_nm_grain_W_per_m_K": {"a": 1.0, "b": 1.0, "c": 1.7}, "frequency_below_which_heat_is_carried_in_100_nm_grains_cm-1": {"50%": 44, "90%": 110}, "percent_of_heat_by_the_lowest_three_branches_in_100_nm_grains": 67, "lattice_thermal_diffusivity_mm2_per_s": 0.96, "isochoric_heat_capacity_MJ_per_m3_K": 1.85, "heat_carriers": {"median_free_path_nm": 35, "median_speed_km_per_s": 2.3, "median_lifetime_ps": 15, "percent_of_heat_capacity_that_carries_half_the_heat": 0.55}, "frequency_below_which_heat_is_carried_cm-1": {"50%": 36, "90%": 82}, "percent_of_heat_by_frequency_cm-1": {"0 to 40": 57, "40 to 60": 22, "60 to 80": 9, "80 to 100": 4, "100 to 120": 2, "120 to 140": 2, "over 140": 4}, "percent_of_heat_by_branch": {"1": 27, "2": 25, "3": 23, "4": 6, "5": 1, "6": 1, "7 to 72": 16}, "modes_that_carry_the_most_heat": [{"branch": 3, "at": "q = (0, 0, 1/9)", "equivalent_wavevectors": 2, "frequency_cm-1": 28, "speed_km_per_s": 4.6, "lifetime_ps": 66, "percent_of_heat": 9.8}, {"branch": 1, "at": "q = (1/5, 0, 1/9)", "equivalent_wavevectors": 12, "frequency_cm-1": 25, "speed_km_per_s": 2.3, "lifetime_ps": 30, "percent_of_heat": 7.0}, {"branch": 3, "at": "q = (1/5, 0, 0)", "equivalent_wavevectors": 6, "frequency_cm-1": 35, "speed_km_per_s": 3.5, "lifetime_ps": 18, "percent_of_heat": 6.4}, {"branch": 2, "at": "q = (1/5, 0, 1/9)", "equivalent_wavevectors": 12, "frequency_cm-1": 26, "speed_km_per_s": 2.4, "lifetime_ps": 21, "percent_of_heat": 5.5}, {"branch": 3, "at": "q = (1/5, 0, 1/9)", "equivalent_wavevectors": 12, "frequency_cm-1": 45, "speed_km_per_s": 3.2, "lifetime_ps": 11, "percent_of_heat": 5.1}, {"branch": 2, "at": "q = (1/5, 0, 0)", "equivalent_wavevectors": 6, "frequency_cm-1": 22, "speed_km_per_s": 2.6, "lifetime_ps": 25, "percent_of_heat": 5.0}, {"branch": 1, "at": "q = (1/5, 0, 0)", "equivalent_wavevectors": 6, "frequency_cm-1": 21, "speed_km_per_s": 2.5, "lifetime_ps": 28, "percent_of_heat": 4.9}, {"branch": 1, "at": "q = (1/5, 0, 2/9)", "equivalent_wavevectors": 12, "frequency_cm-1": 36, "speed_km_per_s": 2.3, "lifetime_ps": 18, "percent_of_heat": 3.5}], "heat_capacity_weighted_anharmonic_linewidth_percent_of_frequency": 2.1, "cubic_forces_at_classical_thermal_displacements_percent_of_harmonic": 18, "four_phonon_percent_of_heat_carrying_phonons_scattering": 6, "tunnelling_percent_of_conductivity": 11}, "ground_state": {"method": "r²SCAN", "program": "our DFT code", "energy_above_hull_meV_per_atom": 1, "magnetic_order_without_4f_moments": "antiferromagnetic"}, "notes_on_the_results": {"notes": ["The conductivity would be 6% higher without four-phonon scattering, and unchanged in the relaxation-time approximation.", "Our own correction for the longest sound waves, which phono3py's mesh samples poorly, gives 16% of the conductivity.", "The grains' walls are taken to scatter every phonon. The conductivity in grains includes 0.20 W/(m K) of tunnelling, which was calculated again with the walls' scattering added to the modes' widths. The values by axis within one grain include tunnelling.", "Tunnelling isn't calculated again for the mean values without four-phonon scattering and with one isotope of each element, but is held at 0.20 W/(m K).", "By the fitted force constants, the lowest optical mode at Γ is 47 cm⁻¹, moving the atoms mostly perpendicular to c, with 89% of its kinetic energy on Dy and 10% on S; and the lowest mode of the waves that double the cell, at M, is 41 cm⁻¹, moving the atoms mostly perpendicular to c, with 80% of its kinetic energy on Dy and 18% on S (10% on S2). A mode can be low because its atoms are heavy, so these shares needn't show which atom is held most loosely.", "A separate calculation of its harmonic spectrum, by frozen waves, found no imaginary mode at its own wavevectors.", "The remaining notes are on the crystal's structure and ground state.", "Without a U, the gap in r²SCAN of a compound with moments on an open d shell can be several times too narrow."]}, "run_times": {"this_property": ["Drawing of randomly displaced supercells: 2 s on 4 vCPUs (AMD EPYC).", "Our DFT code, r²SCAN single point, 62 runs (spin-polarised): from 20 s (120 atoms, 2 k-points) to 2.8 min (120 atoms, 12 k-points) on 16 vCPUs, summing to 48 min.", "Our DFT code, PBEsol+U single point (24 atoms, 36 k-points, spin-polarised): 75 s on 4 vCPUs (AMD EPYC).", "Our DFT code, PBEsol+U single point (24 atoms, 96 k-points, spin-polarised): 38 s on 16 vCPUs (AMD EPYC).", "Our DFT code, PBEsol+U relaxation (24 atoms, 36 k-points, spin-polarised, 7 steps): 1.9 min on 16 vCPUs (AMD EPYC).", "Our DFT code, PBEsol+U single point with band energies, 2 runs (24 atoms, 96 k-points, spin-polarised): 80 s (bands at 41 k-points) and 93 s (bands at 59 k-points) on 16 vCPUs (AMD EPYC).", "Our DFT code, PBEsol+U DFPT permittivity and Born charges with their ground state (24 atoms, 45 k-points, 288-point k-mesh for the field's response in a reduced basis, spin-polarised): 5.8 min on 32 vCPUs (AMD EPYC).", "phono3py and FourPhonon, phonon Boltzmann transport with three-phonon scattering and randomly sampled four-phonon processes, after a fit of force constants to given forces (24 atoms, 225 three-phonon q-points): 2.6 min on 16 vCPUs (Intel Xeon).", "Together these used 18 vCPU-hours."]}}